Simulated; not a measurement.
{"film": "hydrogenated amorphous silicon carbonitride (SiCN:H) with 39% H", "gas": "HCl", "bond": "Si–H", "reaction": "Si–H + HCl → Si–Cl + H₂", "method": "Plane-wave PAW DFT in VASP 6.6.1, at Γ, in fixed periodic cells with one molecule and no spin. The learned potential PET-MAD, with D3(BJ), proposed paths from each bond's roomiest sides, chose the bonds that DFT repeats, and chose the optimiser's steps. r²SCAN+rVV10 converged every minimum and saddle on its own forces at 400 eV, and relaxed down both sides of each saddle. Vibrations, and the energies that an outcome or a doubt quotes, are also at those settings. The other energies are single points at those structures, at 600 eV and with harder PAW datasets for most non-metals, in r²SCAN+rVV10, r²SCAN, rev-vdW-DF2 and PBE0-D3(BJ), of which the last three may prefer other structures. The top and the products were also tried as a triplet and with opposed spins, in r²SCAN+rVV10.", "cells": "The film is modelled by 5 periodic cells, with no surface, which were chosen from 12 for a low energy and a wide gap. Each was built from chosen groups, with no dangling bond, by Wooten, Winer and Weaire's bond switching on our own rough springs, at a chosen 1.9 g/cm³, so its chemistry is assumed, and a deposited film has more defects. The learned potential PET-MAD-S 1.6 then relaxed each, with or without a brief anneal, and kept whichever of 50 or more local disturbances lowered it, and r²SCAN+rVV10 relaxed it to zero stress. This record uses 3 of them, with their atoms relaxed again in VASP.", "atoms_in_a_cell": {"Si": 36, "N": 22, "C": 28, "H": 54}, "check_against_measurements": "These reactions missed our check against the literature, which is thin, and covers only H₂O and H₂ at Si–O, Ge–O, Si–Si and Si–N. With zero-point energies, r²SCAN+rVV10's lowest energies of reaction were 0.5 to 1.6 eV under four measured enthalpies, in silica, a sodium silicate and amorphous silicon, with one sign right. That mean error of 1.1 eV, or 530% of their size, misses both our first mark of 35% and the looser 0.3 eV that replaced it. Looking afterwards, we found each measured value between our lowest and typical ones, so these quickly made cells' most strained bonds are probably weaker than those that such measurements see. Only two of three measured orders were right, as H₂ came out harder to free from silicon than from its nitride. Two barriers met their mark of 25% on average, which says little: H₂'s release from silicon was 36% too high, and SiO₂'s typical barrier for H₂O matched a value that a model only extrapolates from the growth of cracks.", "known_errors": "In 14 such reactions of small molecules, all four functionals put the top too low against CCSD(T), by 0.16 to 0.23 eV on average (12 to 18%). So their agreement doesn't bound the error, and a rate may be 10³ to 10⁴ times too high at 25 °C, though tunnelling would raise the true one. Their energies of reaction were 0.03 to 0.05 eV off (4 to 8%). At 26 bonds in films, none of them a sulphide or selenide, our second DFT code agreed in r²SCAN+rVV10 to about 0.01 eV (1 to 2%). So did a 2×2×2 mesh, but for In₂O₃ and silicon's Si–Si, where it was 0.05 to 0.08 eV higher (3 to 13%). The search can miss the molecule's lowest pose near a bond, which leaves a barrier too low. The rest is by the learned potential. In a cell twice as wide, tops moved by 0.05 eV on average (3%) and products by 0.08 eV (13%), mostly down. The choice of random bonds leaves a typical value unsure by about 0.2 eV (11% of a top, and 27% of an energy of reaction), and a lowest value depends on these cells' few most strained bonds. In eight cases of silicon's compounds with no metal, a search with twice the effort moved no lowest or median top or energy of reaction by over 0.07 eV (7% of their mean size).", "definitions": "The molecule H–Y splits across one of the film's bonds M–X, to give M–Y and X–H. Here M is Si, X is H, and Y is the molecule's Cl. Energies over the free gas include the strain of making room in a cell of fixed volume, which a surface would spare, and which can outweigh the bonds' own energies in a dense film or for a large molecule. The molecule reacts alone, inside the film. A second molecule, a surface, a charge or a radical can lower the barrier greatly. Other reactions, as where H goes to an atom that isn't bonded to M, weren't searched, and may be easier or end lower. These products too may lie lower once they have moved further apart. The top is the path's highest saddle, and the barrier counts from the lowest minimum found before it, which is usually the intact molecule near the bond or bound to M. Its way through the film to that minimum isn't included, and may be the slower step. The potential also proposed other forms of the molecule and of the products near the path's two ends, and the ways between those and the path weren't followed. The energy of reaction is that of the products' lowest form found, with the molecule that leaves taken to the gas. Where the film relaxed lower once the gas was taken away, energies count from that. Rates are for one bond, by harmonic transition-state theory, with no tunnelling or back reaction. Only the molecule, M, X and X's own H vibrate, none more softly than 60 cm⁻¹. A prefactor goes with the barrier as given, and so holds the zero-point term. The rate at 1 bar is the rate once there times the chance that a molecule is there, in equilibrium with an ideal gas, and free energies have each gas at 1 bar. The film needn't last at these temperatures.", "search": "The cells have 30 such bonds. The potential searched 24 at random, and 6 more whose tops or products were their cell's lowest in a quicker look at the rest. At the random ones it found a saddle at 20, the molecule splitting at another bond first at 2 and no path at 2. Those counts aren't DFT's.", "summary_eV": {"the lowest top over the free gas": {"r²SCAN+rVV10": 0.56, "r²SCAN": 0.89, "rev-vdW-DF2": 0.51, "PBE0-D3(BJ)": 0.57}, "the barrier at the bond with the lowest top": {"r²SCAN+rVV10": 0.27, "r²SCAN": 0.28, "rev-vdW-DF2": 0.15, "PBE0-D3(BJ)": 0.31}, "the lowest energy of reaction": {"r²SCAN+rVV10": -1.23, "r²SCAN": -1.05, "rev-vdW-DF2": -1.19, "PBE0-D3(BJ)": -1.19}, "a typical top over the free gas": {"r²SCAN+rVV10": 1.04, "r²SCAN": 1.32, "rev-vdW-DF2": 1.0, "PBE0-D3(BJ)": 1.08, "note": "It's over 3 bonds."}, "a typical barrier": {"r²SCAN+rVV10": 1.5, "r²SCAN": 1.52, "rev-vdW-DF2": 1.43, "PBE0-D3(BJ)": 1.55, "note": "It's over 3 bonds."}, "a typical energy of reaction": {"r²SCAN+rVV10": -0.99, "r²SCAN": -0.81, "rev-vdW-DF2": -0.95, "PBE0-D3(BJ)": -0.95, "note": "It's over 3 bonds."}}, "methods_agree_on": {"the sign of the lowest energy of reaction": true, "the sign of a typical energy of reaction": true, "the order of the bonds' tops": true, "the order of their energies of reaction": true}, "bonds": [{"cell": 1, "atoms_M_and_X": [4, 87], "chosen_for": "low products", "outcome": "The path has one saddle. The barrier counts from another minimum of the molecule's, which lies 0.15 eV under the path's start.", "over_the_free_gas_and_the_bare_film_eV": {"before the top": {"r²SCAN+rVV10": -0.38, "r²SCAN": -0.17, "rev-vdW-DF2": -0.38, "PBE0-D3(BJ)": -0.38}, "top": {"r²SCAN+rVV10": 0.86, "r²SCAN": 1.13, "rev-vdW-DF2": 0.81, "PBE0-D3(BJ)": 0.9}, "products": {"r²SCAN+rVV10": -1.23, "r²SCAN": -1.05, "rev-vdW-DF2": -1.19, "PBE0-D3(BJ)": -1.19}}, "barrier_eV": {"r²SCAN+rVV10": 1.24, "r²SCAN": 1.3, "rev-vdW-DF2": 1.19, "PBE0-D3(BJ)": 1.28}, "r²SCAN+rVV10": {"zero-point_energies_to_add_eV": {"before the top": 0.03, "top": 0.01, "products": -0.1}, "top's_imaginary_wavenumber_with_the_rest_of_the_film_held_per_cm": 525, "bare_film": {"M's_neighbours_Å": "H 1.50, N 1.76, C 1.87, C 1.87", "X's_neighbours_Å": "Si 1.50", "distances_Å": {"M–X": 1.5}, "Bader_charges": {"M": 2.83, "X": -0.68}, "gap_at_Γ_eV": {"r²SCAN+rVV10": 3.94, "PBE0-D3(BJ)": 5.49}}, "before the top": {"distances_Å": {"M–X": 1.49, "M–Y": 7.0, "Y–H": 1.28, "X–H": 6.64}, "Bader_charges": {"M": 2.83, "X": -0.68, "Y": -0.32, "H": 0.31}, "Y's_neighbours_Å": "H 1.28", "gap_at_Γ_eV": {"r²SCAN+rVV10": 3.94, "PBE0-D3(BJ)": 5.53}}, "top": {"distances_Å": {"M–X": 1.84, "M–Y": 3.06, "Y–H": 1.86, "X–H": 0.83}, "Bader_charges": {"M": 2.78, "X": -0.28, "Y": -0.7, "H": 0.19}, "gap_at_Γ_eV": {"r²SCAN+rVV10": 3.04, "PBE0-D3(BJ)": 4.62}}, "products": {"distances_Å": {"M–Y": 2.1}, "Bader_charges": {"M": 2.89, "Y": -0.78}, "Y's_neighbours_Å": "Si 2.10", "gap_at_Γ_eV": {"r²SCAN+rVV10": 4.0, "PBE0-D3(BJ)": 5.56}}, "atoms_about_M_at_the_top_Å": "Si(M) 0.00 0.00 0.00; N -0.94 -0.65 1.28; C 0.52 1.69 0.48; C -0.75 0.00 -1.68; H(X) 0.51 -1.75 -0.25; H(H) 1.30 -1.48 -0.19; H -0.02 0.65 -2.19; H -0.75 -0.99 -2.15; Si -2.23 0.56 1.48; Si 0.36 1.72 2.32; Si -0.95 2.80 -0.05; H 2.02 -0.07 2.28; Cl(Y) 2.98 -0.71 0.00; H 2.87 1.28 -1.41; H 2.35 -0.46 -2.70; H -0.93 -3.61 0.29; H 3.62 1.60 1.57; H 2.75 -3.64 -0.97; H 3.97 -1.08 -2.58; H 5.14 -0.29 1.53", "rates": {"25 °C": {"log10_prefactor_per_s": 11.9, "log10_rate_once_there_per_s": -9.0, "log10_rate_at_1_bar_per_s": -9.3, "its_range_over_the_methods": [-13.6, -8.5], "free_energy_of_reaction_eV": -1.2}, "400 °C": {"log10_prefactor_per_s": 11.6, "log10_rate_once_there_per_s": 2.3, "log10_rate_at_1_bar_per_s": -0.7, "its_range_over_the_methods": [-2.7, -0.4], "free_energy_of_reaction_eV": -1.12}, "900 °C": {"log10_prefactor_per_s": 11.5, "log10_rate_once_there_per_s": 6.2, "log10_rate_at_1_bar_per_s": 2.3, "its_range_over_the_methods": [1.1, 2.5], "free_energy_of_reaction_eV": -1.04}}}}, {"cell": 1, "atoms_M_and_X": [7, 95], "chosen_for": "being typical", "outcome": "The path has one saddle. The barrier counts from another minimum of the molecule's, which lies 0.02 eV under the path's start.", "over_the_free_gas_and_the_bare_film_eV": {"before the top": {"r²SCAN+rVV10": -0.45, "r²SCAN": -0.23, "rev-vdW-DF2": -0.46, "PBE0-D3(BJ)": -0.46}, "top": {"r²SCAN+rVV10": 0.96, "r²SCAN": 1.22, "rev-vdW-DF2": 0.93, "PBE0-D3(BJ)": 0.99}, "products": {"r²SCAN+rVV10": -1.07, "r²SCAN": -0.91, "rev-vdW-DF2": -1.05, "PBE0-D3(BJ)": -1.03}}, "barrier_eV": {"r²SCAN+rVV10": 1.41, "r²SCAN": 1.45, "rev-vdW-DF2": 1.39, "PBE0-D3(BJ)": 1.44}, "r²SCAN+rVV10": {"zero-point_energies_to_add_eV": {"before the top": 0.04, "top": 0.0, "products": -0.1}, "top's_imaginary_wavenumber_with_the_rest_of_the_film_held_per_cm": 303, "bare_film": {"M's_neighbours_Å": "H 1.50, N 1.81, C 1.90, C 1.92", "X's_neighbours_Å": "Si 1.50", "distances_Å": {"M–X": 1.5}, "Bader_charges": {"M": 2.77, "X": -0.67}, "gap_at_Γ_eV": {"r²SCAN+rVV10": 3.94, "PBE0-D3(BJ)": 5.49}}, "before the top": {"distances_Å": {"M–X": 1.5, "M–Y": 4.68, "Y–H": 1.3, "X–H": 2.73}, "Bader_charges": {"M": 2.77, "X": -0.67, "Y": -0.36, "H": 0.32}, "Y's_neighbours_Å": "H 1.30", "gap_at_Γ_eV": {"r²SCAN+rVV10": 3.99, "PBE0-D3(BJ)": 5.56}}, "top": {"distances_Å": {"M–X": 1.9, "M–Y": 2.75, "Y–H": 1.97, "X–H": 0.81}, "Bader_charges": {"M": 2.74, "X": -0.19, "Y": -0.72, "H": 0.12}, "gap_at_Γ_eV": {"r²SCAN+rVV10": 3.65, "PBE0-D3(BJ)": 5.23}}, "products": {"distances_Å": {"M–Y": 2.12}, "Bader_charges": {"M": 2.82, "Y": -0.78}, "Y's_neighbours_Å": "Si 2.12", "gap_at_Γ_eV": {"r²SCAN+rVV10": 3.96, "PBE0-D3(BJ)": 5.53}}, "atoms_about_M_at_the_top_Å": "Si(M) 0.00 0.00 0.00; N -0.81 -1.48 0.45; C 0.35 1.56 1.00; H(X) 1.39 -0.43 -1.22; C -0.72 0.64 -1.64; H(H) 1.77 -0.60 -0.53; H -0.65 1.94 1.23; H -0.12 1.54 -1.82; H 0.86 1.30 1.93; Cl(Y) 2.28 -0.71 1.37; H 0.09 -2.35 -1.62; Si -2.07 -1.91 -0.77; Si -0.52 -0.57 -3.09; C -0.82 -2.17 -2.22; H 2.78 1.75 -0.93; H 1.20 -3.15 0.65; N 2.11 2.43 -1.30; H 0.42 -1.61 3.17; H 2.00 -0.61 -3.21; C 1.16 -0.44 -3.90; H 2.25 -2.83 -2.28; H 4.73 -1.78 1.81; H 3.79 -2.56 3.07", "rates": {"25 °C": {"log10_prefactor_per_s": 12.6, "log10_rate_once_there_per_s": -11.3, "log10_rate_at_1_bar_per_s": -11.4, "its_range_over_the_methods": [-14.9, -10.9], "free_energy_of_reaction_eV": -1.04}, "400 °C": {"log10_prefactor_per_s": 12.4, "log10_rate_once_there_per_s": 1.8, "log10_rate_at_1_bar_per_s": -1.4, "its_range_over_the_methods": [-3.3, -1.1], "free_energy_of_reaction_eV": -0.95}, "900 °C": {"log10_prefactor_per_s": 12.4, "log10_rate_once_there_per_s": 6.3, "log10_rate_at_1_bar_per_s": 2.0, "its_range_over_the_methods": [0.9, 2.1], "free_energy_of_reaction_eV": -0.87}}}}, {"cell": 1, "atoms_M_and_X": [27, 96], "chosen_for": "a low top", "outcome": "The path has one saddle.", "over_the_free_gas_and_the_bare_film_eV": {"before the top": {"r²SCAN+rVV10": -0.39, "r²SCAN": -0.18, "rev-vdW-DF2": -0.38, "PBE0-D3(BJ)": -0.39}, "top": {"r²SCAN+rVV10": 0.72, "r²SCAN": 0.97, "rev-vdW-DF2": 0.68, "PBE0-D3(BJ)": 0.78}, "products": {"r²SCAN+rVV10": -1.16, "r²SCAN": -1.0, "rev-vdW-DF2": -1.11, "PBE0-D3(BJ)": -1.1}}, "barrier_eV": {"r²SCAN+rVV10": 1.11, "r²SCAN": 1.15, "rev-vdW-DF2": 1.06, "PBE0-D3(BJ)": 1.17}, "r²SCAN+rVV10": {"zero-point_energies_to_add_eV": {"before the top": 0.04, "top": 0.0, "products": -0.1}, "top's_imaginary_wavenumber_with_the_rest_of_the_film_held_per_cm": 478, "bare_film": {"M's_neighbours_Å": "H 1.49, N 1.77, C 1.85, C 1.89", "X's_neighbours_Å": "Si 1.49", "distances_Å": {"M–X": 1.49}, "Bader_charges": {"M": 2.83, "X": -0.68}, "gap_at_Γ_eV": {"r²SCAN+rVV10": 3.94, "PBE0-D3(BJ)": 5.49}}, "before the top": {"distances_Å": {"M–X": 1.51, "M–Y": 3.88, "Y–H": 1.31, "X–H": 1.51}, "Bader_charges": {"M": 2.84, "X": -0.67, "Y": -0.38, "H": 0.33}, "Y's_neighbours_Å": "H 1.31", "gap_at_Γ_eV": {"r²SCAN+rVV10": 3.95, "PBE0-D3(BJ)": 5.54}}, "top": {"distances_Å": {"M–X": 1.89, "M–Y": 3.03, "Y–H": 1.94, "X–H": 0.81}, "Bader_charges": {"M": 2.82, "X": -0.24, "Y": -0.72, "H": 0.16}, "gap_at_Γ_eV": {"r²SCAN+rVV10": 3.02, "PBE0-D3(BJ)": 4.56}}, "products": {"distances_Å": {"M–Y": 2.1}, "Bader_charges": {"M": 2.88, "Y": -0.78}, "Y's_neighbours_Å": "Si 2.10", "gap_at_Γ_eV": {"r²SCAN+rVV10": 4.01, "PBE0-D3(BJ)": 5.57}}, "atoms_about_M_at_the_top_Å": "Si(M) 0.00 0.00 0.00; N -0.14 1.00 -1.41; C 1.51 -0.99 -0.24; C -0.47 0.84 1.57; H(X) -0.90 -1.49 0.74; H(H) -1.25 -1.55 0.01; H -1.28 1.39 1.07; H -0.59 0.49 -2.17; H 1.30 -1.64 -1.10; H 1.77 -1.64 0.60; H -2.74 0.81 -0.20; Si 1.18 2.11 -1.73; Si 0.76 2.26 1.80; Cl(Y) -2.01 -1.42 -1.77; H -2.98 -2.59 1.00; H -3.25 0.57 -3.09; H -2.22 -3.28 2.46; H -2.41 -1.87 -4.33", "rates": {"25 °C": {"log10_prefactor_per_s": 12.9, "log10_rate_once_there_per_s": -5.8, "log10_rate_at_1_bar_per_s": -6.4, "its_range_over_the_methods": [-10.6, -5.9], "free_energy_of_reaction_eV": -1.13}, "400 °C": {"log10_prefactor_per_s": 12.8, "log10_rate_once_there_per_s": 4.5, "log10_rate_at_1_bar_per_s": 0.6, "its_range_over_the_methods": [-1.3, 0.9], "free_energy_of_reaction_eV": -1.05}, "900 °C": {"log10_prefactor_per_s": 12.8, "log10_rate_once_there_per_s": 8.0, "log10_rate_at_1_bar_per_s": 3.2, "its_range_over_the_methods": [2.1, 3.3], "free_energy_of_reaction_eV": -0.97}}}}, {"cell": 2, "atoms_M_and_X": [1, 87], "chosen_for": "being typical", "outcome": "The path has one saddle. The barrier counts from another minimum of the molecule's, which lies 0.23 eV under the path's start.", "over_the_free_gas_and_the_bare_film_eV": {"before the top": {"r²SCAN+rVV10": -0.61, "r²SCAN": -0.35, "rev-vdW-DF2": -0.6, "PBE0-D3(BJ)": -0.62}, "top": {"r²SCAN+rVV10": 0.88, "r²SCAN": 1.15, "rev-vdW-DF2": 0.88, "PBE0-D3(BJ)": 0.92}, "products": {"r²SCAN+rVV10": -0.96, "r²SCAN": -0.78, "rev-vdW-DF2": -0.91, "PBE0-D3(BJ)": -0.92}}, "barrier_eV": {"r²SCAN+rVV10": 1.5, "r²SCAN": 1.5, "rev-vdW-DF2": 1.48, "PBE0-D3(BJ)": 1.53}, "r²SCAN+rVV10": {"zero-point_energies_to_add_eV": {"before the top": 0.05, "top": 0.03, "products": -0.1}, "top's_imaginary_wavenumber_with_the_rest_of_the_film_held_per_cm": 314, "bare_film": {"M's_neighbours_Å": "H 1.49, H 1.49, C 1.85, C 1.87", "X's_neighbours_Å": "Si 1.49", "distances_Å": {"M–X": 1.49}, "Bader_charges": {"M": 2.7, "X": -0.67}, "gap_at_Γ_eV": {"r²SCAN+rVV10": 3.89, "PBE0-D3(BJ)": 5.46}}, "before the top": {"distances_Å": {"M–X": 1.49, "M–Y": 4.02, "Y–H": 1.37, "X–H": 4.21}, "Bader_charges": {"M": 2.7, "X": -0.66, "Y": -0.49, "H": 0.4}, "Y's_neighbours_Å": "H 1.37", "gap_at_Γ_eV": {"r²SCAN+rVV10": 3.94, "PBE0-D3(BJ)": 5.51}}, "top": {"distances_Å": {"M–X": 1.79, "M–Y": 2.75, "Y–H": 1.92, "X–H": 0.83}, "Bader_charges": {"M": 2.7, "X": -0.21, "Y": -0.7, "H": 0.11}, "gap_at_Γ_eV": {"r²SCAN+rVV10": 3.29, "PBE0-D3(BJ)": 4.8}}, "products": {"distances_Å": {"M–Y": 2.1}, "Bader_charges": {"M": 2.76, "Y": -0.77}, "Y's_neighbours_Å": "Si 2.10", "gap_at_Γ_eV": {"r²SCAN+rVV10": 3.91, "PBE0-D3(BJ)": 5.48}}, "atoms_about_M_at_the_top_Å": "Si(M) 0.00 0.00 0.00; H -1.25 0.61 0.55; H(X) 0.12 1.76 -0.31; C 1.03 -0.35 1.45; C -0.59 -1.28 -1.16; H(H) 0.80 1.50 -0.69; H 0.92 0.47 2.16; H 2.09 -0.46 1.21; Cl(Y) 2.26 0.52 -1.47; Si -2.11 -0.41 -1.96; H -0.36 1.18 -2.75; H -1.57 1.94 -1.69; C -1.44 1.24 -2.53; H 2.60 -2.08 -0.12; H 2.51 2.59 0.09; H 2.67 -1.83 -1.92; H 0.13 3.96 -0.36; H 1.63 2.78 -2.76; C 2.76 3.65 -0.03", "rates": {"25 °C": {"log10_prefactor_per_s": 12.7, "log10_rate_once_there_per_s": -12.6, "log10_rate_at_1_bar_per_s": -12.6, "its_range_over_the_methods": [-14.5, -12.3], "free_energy_of_reaction_eV": -0.92}, "400 °C": {"log10_prefactor_per_s": 12.7, "log10_rate_once_there_per_s": 1.5, "log10_rate_at_1_bar_per_s": -1.3, "its_range_over_the_methods": [-3.3, -1.3], "free_energy_of_reaction_eV": -0.82}, "900 °C": {"log10_prefactor_per_s": 12.8, "log10_rate_once_there_per_s": 6.4, "log10_rate_at_1_bar_per_s": 1.8, "its_range_over_the_methods": [0.7, 1.8], "free_energy_of_reaction_eV": -0.72}}}}, {"cell": 2, "atoms_M_and_X": [28, 90], "chosen_for": "a low top", "outcome": "The path has one saddle.", "over_the_free_gas_and_the_bare_film_eV": {"before the top": {"r²SCAN+rVV10": 0.3, "r²SCAN": 0.62, "rev-vdW-DF2": 0.35, "PBE0-D3(BJ)": 0.26}, "top": {"r²SCAN+rVV10": 0.56, "r²SCAN": 0.89, "rev-vdW-DF2": 0.51, "PBE0-D3(BJ)": 0.57}, "products": {"r²SCAN+rVV10": -0.85, "r²SCAN": -0.65, "rev-vdW-DF2": -0.82, "PBE0-D3(BJ)": -0.82}}, "barrier_eV": {"r²SCAN+rVV10": 0.27, "r²SCAN": 0.28, "rev-vdW-DF2": 0.15, "PBE0-D3(BJ)": 0.31}, "r²SCAN+rVV10": {"zero-point_energies_to_add_eV": {"before the top": 0.06, "top": 0.01, "products": -0.1}, "top's_imaginary_wavenumber_with_the_rest_of_the_film_held_per_cm": 323, "bare_film": {"M's_neighbours_Å": "H 1.50, N 1.74, N 1.78, C 1.82", "X's_neighbours_Å": "Si 1.50", "distances_Å": {"M–X": 1.5}, "Bader_charges": {"M": 2.93, "X": -0.7}, "gap_at_Γ_eV": {"r²SCAN+rVV10": 3.89, "PBE0-D3(BJ)": 5.46}}, "before the top": {"distances_Å": {"M–X": 1.53, "M–Y": 3.54, "Y–H": 1.37, "X–H": 1.19}, "Bader_charges": {"M": 2.94, "X": -0.64, "Y": -0.45, "H": 0.34}, "Y's_neighbours_Å": "H 1.37", "gap_at_Γ_eV": {"r²SCAN+rVV10": 3.91, "PBE0-D3(BJ)": 5.48}}, "top": {"distances_Å": {"M–X": 2.14, "M–Y": 3.6, "Y–H": 2.09, "X–H": 0.78}, "Bader_charges": {"M": 2.87, "X": -0.16, "Y": -0.71, "H": 0.12}, "gap_at_Γ_eV": {"r²SCAN+rVV10": 3.88, "PBE0-D3(BJ)": 5.48}}, "products": {"distances_Å": {"M–Y": 2.13}, "Bader_charges": {"M": 2.97, "Y": -0.79}, "Y's_neighbours_Å": "Si 2.13", "gap_at_Γ_eV": {"r²SCAN+rVV10": 3.88, "PBE0-D3(BJ)": 5.46}}, "atoms_about_M_at_the_top_Å": "Si(M) 0.00 0.00 0.00; N 0.41 -0.62 1.50; N -0.03 1.67 -0.33; C -0.95 -1.13 -0.98; H(X) 1.85 0.38 -1.01; H(H) 1.98 -0.38 -1.09; Si 0.87 0.52 2.77; H 3.01 0.02 0.90; Cl(Y) 2.23 -2.43 -1.45; H 2.61 -2.63 0.42; H 2.06 -0.62 -3.12; H 0.87 -3.73 0.03; N 2.51 -2.51 1.45; H 1.82 2.25 -2.80; H 4.55 -1.92 -1.01; H 3.13 -3.99 -2.59", "rates": {"25 °C": {"log10_prefactor_per_s": 13.8, "log10_rate_once_there_per_s": 9.3, "log10_rate_at_1_bar_per_s": -4.1, "its_range_over_the_methods": [-9.7, -3.2], "free_energy_of_reaction_eV": -0.82}, "400 °C": {"log10_prefactor_per_s": 13.8, "log10_rate_once_there_per_s": 11.8, "log10_rate_at_1_bar_per_s": 1.5, "its_range_over_the_methods": [-1.0, 1.9], "free_energy_of_reaction_eV": -0.73}, "900 °C": {"log10_prefactor_per_s": 13.9, "log10_rate_once_there_per_s": 12.7, "log10_rate_at_1_bar_per_s": 3.6, "its_range_over_the_methods": [2.2, 3.8], "free_energy_of_reaction_eV": -0.64}}}}, {"cell": 3, "atoms_M_and_X": [11, 94], "chosen_for": "being typical", "outcome": "The path has one saddle. The barrier counts from another minimum of the molecule's, which lies 0.07 eV under the path's start.", "over_the_free_gas_and_the_bare_film_eV": {"before the top": {"r²SCAN+rVV10": -0.3, "r²SCAN": -0.03, "rev-vdW-DF2": -0.26, "PBE0-D3(BJ)": -0.34}, "top": {"r²SCAN+rVV10": 1.29, "r²SCAN": 1.58, "rev-vdW-DF2": 1.18, "PBE0-D3(BJ)": 1.35}, "products": {"r²SCAN+rVV10": -0.93, "r²SCAN": -0.74, "rev-vdW-DF2": -0.89, "PBE0-D3(BJ)": -0.91}}, "barrier_eV": {"r²SCAN+rVV10": 1.59, "r²SCAN": 1.61, "rev-vdW-DF2": 1.44, "PBE0-D3(BJ)": 1.69}, "r²SCAN+rVV10": {"zero-point_energies_to_add_eV": {"before the top": 0.06, "top": -0.02, "products": -0.1}, "top's_imaginary_wavenumber_with_the_rest_of_the_film_held_per_cm": 500, "bare_film": {"M's_neighbours_Å": "H 1.49, N 1.74, N 1.75, C 1.88", "X's_neighbours_Å": "Si 1.49", "distances_Å": {"M–X": 1.49}, "Bader_charges": {"M": 2.9, "X": -0.68}, "gap_at_Γ_eV": {"r²SCAN+rVV10": 4.08, "PBE0-D3(BJ)": 5.67}}, "before the top": {"distances_Å": {"M–X": 1.48, "M–Y": 3.51, "Y–H": 1.36, "X–H": 2.33}, "Bader_charges": {"M": 2.89, "X": -0.66, "Y": -0.49, "H": 0.39}, "Y's_neighbours_Å": "H 1.36", "gap_at_Γ_eV": {"r²SCAN+rVV10": 4.07, "PBE0-D3(BJ)": 5.66}}, "top": {"distances_Å": {"M–X": 2.09, "M–Y": 2.84, "Y–H": 2.0, "X–H": 0.8}, "Bader_charges": {"M": 2.84, "X": -0.18, "Y": -0.71, "H": 0.12}, "gap_at_Γ_eV": {"r²SCAN+rVV10": 3.07, "PBE0-D3(BJ)": 4.66}}, "products": {"distances_Å": {"M–Y": 2.09}, "Bader_charges": {"M": 2.95, "Y": -0.78}, "Y's_neighbours_Å": "Si 2.09", "gap_at_Γ_eV": {"r²SCAN+rVV10": 4.08, "PBE0-D3(BJ)": 5.66}}, "atoms_about_M_at_the_top_Å": "Si(M) 0.00 0.00 0.00; N 0.08 -0.97 1.39; N -0.57 -0.73 -1.44; C 1.53 0.92 -0.51; H(H) -1.30 1.60 0.30; H(X) -0.67 1.98 -0.01; Si 0.13 -2.37 -1.52; Cl(Y) -2.62 0.31 1.06; Si 1.31 -0.57 2.53; Si -1.51 0.22 -2.57; Si 1.09 1.90 -2.15; Si 2.10 2.62 0.05; C -0.70 1.92 -2.70; H -1.31 2.65 -2.17; N 1.19 3.24 1.44; H -1.43 1.76 3.03; H -3.44 1.11 -1.24; H -1.37 3.93 1.41; Si -0.23 3.74 2.34; H -3.74 -2.24 0.85; H -0.45 4.54 -0.04; H -5.29 -0.67 1.96", "rates": {"25 °C": {"log10_prefactor_per_s": 14.0, "log10_rate_once_there_per_s": -12.9, "log10_rate_at_1_bar_per_s": -15.7, "its_range_over_the_methods": [-20.7, -13.9], "free_energy_of_reaction_eV": -0.9}, "400 °C": {"log10_prefactor_per_s": 13.7, "log10_rate_once_there_per_s": 1.8, "log10_rate_at_1_bar_per_s": -3.5, "its_range_over_the_methods": [-5.7, -2.7], "free_energy_of_reaction_eV": -0.8}, "900 °C": {"log10_prefactor_per_s": 13.8, "log10_rate_once_there_per_s": 6.9, "log10_rate_at_1_bar_per_s": 0.9, "its_range_over_the_methods": [-0.3, 1.4], "free_energy_of_reaction_eV": -0.71}}}}], "run_times": ["r²SCAN+rVV10 relaxation of the film alone, in VASP, 3 runs (140 atoms): 214 to 271 s each on 16 vCPUs (AMD EPYC, Intel Xeon).", "a search for the reaction's paths with the learned potential PET-MAD and D3(BJ), 3 runs (142 atoms): 2,985 to 9,838 s each on 8 vCPUs (AMD EPYC).", "r²SCAN+rVV10 search for the saddle and its two sides, in VASP, with the learned potential PET-MAD choosing the steps, 6 runs (142 atoms): 1,513 to 2,082 s each on 16 vCPUs (AMD EPYC, Intel Xeon).", "r²SCAN+rVV10 relaxation of the products, in VASP, with the learned potential PET-MAD choosing the steps, 12 runs (140 atoms): 151 to 388 s each on 16 vCPUs (AMD EPYC, Intel Xeon).", "single points in r²SCAN+rVV10, then rev-vdW-DF2, then r²SCAN, then PBE0-D3(BJ), in VASP, 23 runs (2 to 142 atoms): 162 to 1,371 s each on 16 vCPUs (AMD EPYC, Intel Xeon).", "r²SCAN+rVV10 vibrations of the reacting atoms, by finite differences, in VASP, 24 runs (140 to 142 atoms): 436 to 1,801 s each on 16 vCPUs (AMD EPYC, Intel Xeon).", "r²SCAN+rVV10 single points with no spin, opposed spins and as a triplet, in VASP, 12 runs (140 to 142 atoms): 419 to 753 s each on 16 vCPUs (AMD EPYC, Intel Xeon).", "r²SCAN+rVV10 relaxation of the film once the gas is taken out, in VASP, with the learned potential PET-MAD choosing the steps, 6 runs (140 atoms): 171 to 322 s each on 16 vCPUs (AMD EPYC, Intel Xeon).", "r²SCAN+rVV10 relaxation and vibrations of the free gas, in VASP, 2 runs (2 atoms): 198 to 303 s each on 16 vCPUs (AMD EPYC, Intel Xeon)."]}